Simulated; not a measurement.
{"formula": "Rb3Sb2Br9", "space_group": "P-3m1", "property": "the band gap in LAK, TASK, mTASK or HLE17, semilocal stand-ins for a hybrid", "method": {"name": "a meta-GGA made for gaps, starting from the crystal as relaxed in r²SCAN+rVV10", "program": "VASP 6.6.1", "settings": {"functional": "LAK"}, "run_in": "LAK", "in_general": "Each meta-GGA is self-consistent on the ground state's structure and magnetic order, without spin–orbit coupling. Against measured gaps, our mean signed errors for s–p semiconductors and for insulators over 4.5 eV were: TASK +0.1 and −0.5 eV, mTASK +0.4 and +0.5, LAK −0.2 and −2.4, HLE17 −0.3 and −1.7, and r²SCAN −0.6 and −2.5. All were low for oxides with empty d shells, and TASK averaged −0.7 in oxides and fluorides. VASP gives the levels, and our own scripts find the band edges. Any check in GPAW calls Libxc through a wrapper of our own for LAK and HLE17, and makes some of its PAW files afresh."}, "structure": {"cell": {"a": 7.736, "c": 9.597}, "sites": [["Rb", "1a", 0, 0, 0], ["Rb", "2d", "1/3", "2/3", 0.3329], ["Sb", "2d", "1/3", "2/3", 0.8072], ["Br", "3e", 0.5, 0, 0], ["Br", "6i", 0.1658, 0.8342, 0.6582]], "relaxed_in": "r²SCAN+rVV10", "starting_structure": "a calculated one from the Materials Project"}, "values": {"band_gap_in_LAK_in_eV": 2.09, "excess_of_the_least_direct_gap_over_the_band_gap_in_LAK_in_eV": 0}, "notes_on_the_results": {"notes": ["Band gap in LAK, by VASP, on the structure that r²SCAN+rVV10 gave: 2.09 eV, direct, at Γ.", "Band gap in r²SCAN+rVV10 itself, by our DFT code in the ground state: 1.97 eV, direct, at Γ."]}, "run_times": {"this_calculation": ["VASP, LAK ground state and band-edge search (14 atoms, 18 k-points): 6.3 min on 16 vCPUs (AMD EPYC)."]}}